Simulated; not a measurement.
{"formula": "Sr2NiNpS5", "space_group": "Cmc2_1", "property": "altermagnetism and spin splitting", "method": {"name": "r²SCAN", "program": "dft", "known_error": "Its classing of a given order agreed with a second analysis for all 137 antiferromagnets in our tests, so it is as sure as the calculated order and structure."}, "notes": ["The values leave out spin–orbit coupling.", "The remaining notes are on the crystal's structure and ground state.", "A partly filled 5f shell has several states in r²SCAN, and a calculation can end in one that is up to 0.1 eV per atom above the lowest, with another gap and another ranking of the magnetic orders.", "The moments on neptunium are the spins alone, without the orbital moment, which opposes the spin and is usually as large or larger. The real moments on neptunium, and their order, may be quite different, or they may vanish.", "r²SCAN puts the filled 5f levels of neptunium too high and the empty ones too low, so the real gap may be much wider than r²SCAN's.", "r²SCAN can choose the wrong magnetic order, or give one to a crystal that really has none."], "caution": "The crystal's structure or ground state is in some doubt; see the notes after the results.", "values": {"is_altermagnet": false, "largest_spin_moment_within_a_sphere_μB": 2.92, "best_other_order_less_best_altermagnet_meV_per_magnetic_atom": -23}, "structure": {"cell": {"a": 4.072, "b": 17.055, "c": 12.298}, "sites": [["Sr", "4a", 0, 0.1171, 0], ["Sr", "4a", 0, 0.1118, 0.3537], ["Ni", "4a", 0, 0.4438, 0.0999], ["Np", "4a", 0, 0.197, 0.6889], ["S", "4a", 0, 0.0397, 0.6771], ["S", "4a", 0, 0.2984, 0.3366], ["S", "4a", 0, 0.314, 0.0398], ["S", "4a", 0, 0.3509, 0.6772], ["S", "4a", 0, 0.5002, 0.9351]], "relaxed_in": "r²SCAN", "starting_structure": "a calculated one from the Alexandria database"}, "ground_state": {"method": "r²SCAN", "program": "dft", "energy_above_hull_meV_per_atom": 34, "magnetic_order": "antiferromagnetic"}, "notes_on_the_results": {"notes": ["In the calculated order, spins are opposed in half of the Ni–Np pairs at 3.33 Å and in all of the Ni–Ni pairs at 4.07 Å. The real crystal's pattern can be another.", "It isn't an altermagnet, since a translation takes one spin's atoms to the other's, which makes the two spins' bands the same at every k-point. Of the orders that were searched, the best altermagnet lies 23 meV per Ni or Np atom higher. That compares the best order of each sort on the structure and k-points of the search's rougher runs, and so leaves out what each gains by relaxing.", "The remaining notes are on the crystal's structure and ground state.", "The ground state's band edges weren't searched for again with spin–orbit coupling, so its gap with that may be too wide."]}}